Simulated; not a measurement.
{"formula": "La6AgGa5", "space_group": "Immm", "property": "plasma frequency and Fermi velocity", "method": {"name": "r²SCAN", "program": "The DFT code and BoltzTraP2 26.3.1", "known_error": "In our tests on 28 metals, its plasma frequencies missed the measured ones by 13% in the median and were mostly too high, most of all in the magnets Fe and FeSn, at 1.7 and 2.6 times the measured."}, "notes": ["BoltzTraP2 interpolated the bands from 711 irreducible k-points. The sums over the Fermi surface are at 300 K, without spin–orbit coupling. The plasma frequency is Drude's, unscreened. All electrons are taken to have one mean free path λ, which isn't calculated. Correlations that make electrons heavier are left out."], "structure": {"cell": {"a": 5.348, "b": 7.591, "c": 16.046}, "sites": [["La", "4g", 0, 0.2545, 0], ["La", "8l", 0, 0.2482, 0.332], ["Ag", "2b", 0, 0.5, 0.5], ["Ga", "2c", 0.5, 0.5, 0], ["Ga", "4i", 0, 0, 0.1629], ["Ga", "4j", 0.5, 0, 0.3344]], "relaxed_in": "r²SCAN", "starting_structure": "a calculated one from the Alexandria database"}, "values": {"plasma_frequency_eV": 2.17, "rms_fermi_velocity_1e5_m_per_s": 2.37, "resistivity_times_mean_free_path_1e-16_ohm_m2": 28.4, "lowest_plasma_frequency_eV": 1.98, "highest_plasma_frequency_eV": 2.32, "resistivity_times_mean_free_path_along_best_axis_1e-16_ohm_m2": 25.0, "resistivity_times_mean_free_path_along_worst_axis_1e-16_ohm_m2": 36.4}, "ground_state": {"method": "r²SCAN", "program": "dft", "energy_above_hull_meV_per_atom": 63, "magnetic_order": "none"}, "notes_on_the_results": {"notes": ["The plasma frequency is 2.32 eV along b, 2.19 along a and 1.98 along c, with a root mean square of 2.17. On their own k-mesh, these sums have 0.87 states per eV and atom at the Fermi level.", "The resistivity times λ is 25.0 × 10⁻¹⁶ Ω m² along a, 26.2 along b and 36.4 along c, with a harmonic mean of 28.4."]}, "run_times": {"this_property": ["r²SCAN single point with band energies, 7 runs (12 atoms, 144 k-points): from 14 s (bands at 48 k-points) to 51 s (bands at 320 k-points) on 16 vCPUs (AMD EPYC), summing to 4.0 min.", "BoltzTraP2, band interpolation and Boltzmann transport, 4 runs (12 atoms, 9 bands): from 3 s (48 irreducible k-points) to 6 s (711 irreducible k-points) on 4 vCPUs (AMD EPYC), summing to 16 s.", "Together these used 65 vCPU-minutes."]}}